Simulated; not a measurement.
{"formula": "Na2SrP4O12", "space_group": "P4/nbm", "property": "lattice thermal conductivity", "of": {"temperature_K": 300}, "method": {"name": "the phonons' Boltzmann equation with three-phonon, four-phonon and isotope scattering, and wave-like tunnelling between branches, on forces from r²SCAN", "program": "The DFT code, and phono3py 4.13, with our own scripts for the force constants, the four-phonon rates and the isotopes' scattering", "known_error": "In our test of r²SCAN near 300 K on 44 crystals that are bonded in three dimensions, it lay typically 13% above single crystals' measured values and 50% above polycrystals', and one in ten was off by a factor of 2. Our first tests had four-phonon rates from the quartic constants alone. With this record's method, on r²SCAN's or r²SCAN+rVV10's forces from the DFT code, 68 crystals' conductivities near 300 K lay a median of 12% above their measured values, and missed them by a factor of 1.3 on average. Most of those have no molecular ion."}, "notes": ["The conductivity is a mean over directions, for the perfect lattice as it is at 0 K, whether or not that survives to this temperature.", "The force constants were fitted to the forces in 38 randomly displaced supercells, with Born charges found by perturbation theory with r²SCAN.", "The strongest bonds set the cubic forces' share, which says little of a loosely held atom.", "The carriers' medians are weighted by the heat that each mode carries, and that of the free path needn't be the product of the other two. These medians follow whichever modes still carry the heat, so more scattering can raise them.", "Branches are counted from the lowest at each wavevector.", "The phonons' mesh has 225 wavevectors, and a listed mode's share of the heat is that of all its equivalent wavevectors together. The modes nearest Γ also stand for the longer waves that the mesh misses, so their shares, and those of the lowest frequencies, depend on the mesh. The four-phonon rates are sampled at random, so the lifetime and share of a mode that is scattered mostly that way can be far off.", "Tunnelling between branches is in the conductivity, and is left out of the shares of the heat and of the medians.", "An element's sites are numbered in the order in which the structure lists them.", "Wavevectors q are in the reciprocal axes of the conventional cell.", "The remaining notes are on the crystal's structure and ground state.", "The gap in r²SCAN is typically 20 to 30% too narrow, by our tests."], "values": {"conductivity_W_per_m_K": 1.9, "conductivity_by_axis_W_per_m_K": {"a": 1.9, "b": 1.9, "c": 2.0}, "isotopically_pure_conductivity_W_per_m_K": 1.9, "conductivity_in_100_nm_grains_W_per_m_K": 1.6, "conductivity_by_axis_within_one_100_nm_grain_W_per_m_K": {"a": 1.6, "b": 1.6, "c": 1.7}, "frequency_below_which_heat_is_carried_in_100_nm_grains_cm-1": {"50%": 99, "90%": 513}, "percent_of_heat_by_the_lowest_three_branches_in_100_nm_grains": 41, "lattice_thermal_diffusivity_mm2_per_s": 0.89, "isochoric_heat_capacity_MJ_per_m3_K": 2.15, "heat_carriers": {"median_free_path_nm": 8.0, "median_speed_km_per_s": 2.8, "median_lifetime_ps": 3.3, "percent_of_heat_capacity_that_carries_half_the_heat": 0.97}, "frequency_below_which_heat_is_carried_cm-1": {"50%": 60, "90%": 506}, "percent_of_heat_by_frequency_cm-1": {"0 to 100": 58, "100 to 200": 19, "200 to 300": 6, "300 to 400": 4, "400 to 500": 2, "500 to 600": 6, "over 600": 4}, "percent_of_heat_by_branch": {"1": 17, "2": 14, "3": 18, "4": 5, "5": 0, "6": 0, "7 to 114": 44}, "modes_that_carry_the_most_heat": [{"branch": 3, "at": "q = (1/5, 0, 0)", "equivalent_wavevectors": 4, "frequency_cm-1": 42, "speed_km_per_s": 5.9, "lifetime_ps": 14, "percent_of_heat": 8.1}, {"branch": 1, "at": "q = (1/5, 0, 1/9)", "equivalent_wavevectors": 8, "frequency_cm-1": 32, "speed_km_per_s": 3.1, "lifetime_ps": 21, "percent_of_heat": 6.4}, {"branch": 3, "at": "q = (0, 0, 1/9)", "equivalent_wavevectors": 2, "frequency_cm-1": 40, "speed_km_per_s": 5.3, "lifetime_ps": 16, "percent_of_heat": 4.5}, {"branch": 4, "at": "q = (1/5, 1/5, 0)", "equivalent_wavevectors": 4, "frequency_cm-1": 61, "speed_km_per_s": 6.1, "lifetime_ps": 5.8, "percent_of_heat": 3.3}, {"branch": 2, "at": "q = (1/5, 0, 0)", "equivalent_wavevectors": 4, "frequency_cm-1": 27, "speed_km_per_s": 3.9, "lifetime_ps": 12, "percent_of_heat": 3.1}, {"branch": 2, "at": "q = (1/5, 0, 1/9)", "equivalent_wavevectors": 8, "frequency_cm-1": 37, "speed_km_per_s": 3.6, "lifetime_ps": 7.0, "percent_of_heat": 2.9}, {"branch": 3, "at": "q = (1/5, 0, 1/9)", "equivalent_wavevectors": 8, "frequency_cm-1": 57, "speed_km_per_s": 4.9, "lifetime_ps": 3.7, "percent_of_heat": 2.8}, {"branch": 2, "at": "q = (1/5, 1/5, 1/9)", "equivalent_wavevectors": 8, "frequency_cm-1": 40, "speed_km_per_s": 3.1, "lifetime_ps": 9.3, "percent_of_heat": 2.6}], "heat_capacity_weighted_anharmonic_linewidth_percent_of_frequency": 3.8, "that_linewidth_without_four_phonon_scattering_percent": 1.8, "cubic_forces_at_classical_thermal_displacements_percent_of_harmonic": 13, "four_phonon_percent_of_heat_carrying_phonons_scattering": 26, "tunnelling_percent_of_conductivity": 20}, "structure": {"origin_choice": 2, "cell": {"a": 9.846, "c": 4.996}, "sites": [["Na", "4e", 0, 0, 0], ["Sr", "2a", 0.25, 0.25, 0], ["P", "8l", 0.5374, 0.25, 0.5], ["O", "8m", 0.1402, 0.8598, 0.3686], ["O", "16n", 0.0368, 0.1879, 0.272]], "relaxed_in": "r²SCAN", "starting_structure": "a measured one from the Crystallography Open Database"}, "ground_state": {"method": "r²SCAN", "program": "dft", "energy_above_hull_meV_per_atom": 0, "magnetic_order": "none"}, "notes_on_the_results": {"notes": ["The isotopes' scattering is by Tamura's formula, with each atom's density of modes from our own sum over 8,771 wavevectors, in place of phono3py's widths.", "The four-phonon rates are our own sum of the golden rule. Beside the quartic constants, their amplitude has the cubic ones in second order, which cancel much of the quartic term where stiff bonds swing. Here four-phonon scattering still gives much of the mean linewidth. Small errors in the fitted constants can spoil that cancellation, so the linewidth may be too high, and the conductivity too low.", "Resonances, which the three-phonon rates already count, are subtracted from the four-phonon ones, and a rate that then falls below zero is set to zero.", "The mean conductivity may not be converged, since in the relaxation-time approximation it changes by 16% between a coarser mesh of phonons and this one.", "The values along a and b are rough, since in the relaxation-time approximation they change by 24% between a coarser mesh of phonons and this one.", "The conductivity would be 41% higher without four-phonon scattering, and unchanged in the relaxation-time approximation.", "Our own correction for the longest sound waves, which phono3py's mesh samples poorly, gives 12% of the conductivity.", "The grains' walls are taken to scatter every phonon. The conductivity in grains includes 0.37 W/(m K) of tunnelling, which was calculated again with the walls' scattering added to the modes' widths. The values by axis within one grain include tunnelling.", "Tunnelling isn't calculated again for the mean values without four-phonon scattering and with one isotope of each element, but is held at 0.37 W/(m K).", "By the fitted force constants, the lowest optical mode at Γ is 41 cm⁻¹, with 67% of its kinetic energy on O (58% on O2), 21% on P and 13% on Sr; and the lowest mode of the waves that double the cell, at X, is 48 cm⁻¹, moving the atoms mostly along c, with 43% of its kinetic energy on O (32% on O2 and 11% on O1), 22% on P, 19% on Sr and 17% on Na. A mode can be low because its atoms are heavy, so these shares needn't show which atom is held most loosely.", "A separate calculation of its harmonic spectrum, by frozen waves, found no imaginary mode at its own wavevectors."]}, "run_times": {"this_property": ["Drawing of randomly displaced supercells: 3 s on 4 vCPUs (AMD EPYC).", "r²SCAN single point, 42 runs: from 13 s (190 atoms, 1 k-point) to 44 s (190 atoms, 4 k-points) on 16 vCPUs (AMD EPYC), summing to 16 min.", "r²SCAN DFPT permittivity and Born charges with their ground state (38 atoms, 24 k-points, further k-points of its own for the field's response): 28 s on 16 vCPUs (AMD EPYC).", "phono3py and our own script, phonon Boltzmann transport with three-phonon scattering and randomly sampled four-phonon processes, after a fit of force constants to given forces (38 atoms, 225 three-phonon q-points): 24 min on 16 vCPUs (Intel Xeon).", "Together these used 11 vCPU-hours."]}}